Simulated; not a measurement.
{"formula": "SrSe2", "space_group": "I4/mcm", "property": "infrared spectrum", "method": {"name": "r²SCAN+rVV10, from the harmonic vibrations at Γ and the Born charges, with the response to a field in r²SCAN", "program": "dft", "known_error": "In our tests of r²SCAN on 200 measured infrared and Raman lines of 41 crystals, half of the frequencies were within 1.6% and nine in ten within 7%, soft ones worst, but no intensity was compared with a measurement."}, "notes": ["Only a few kinds of bond are examined in naming a mode's motion, so it may also stretch others.", "The lines are at their harmonic, transverse frequencies. Stability away from Γ wasn't calculated. Intensities are areas, averaged over directions and for a mole of the formula as it's written. A relative one has the largest as 100, and is null where symmetry forbids the line. Brackets give the direction of the field that is absorbed. Only the main shares of the kinetic energy are given."], "caution": "The crystal's structure or ground state is in some doubt; see the notes after the results.", "structure": {"cell": {"a": 6.425, "c": 7.945}, "sites": [["Sr", "4a", 0, 0, 0.25], ["Se", "8h", 0.1321, 0.6321, 0]], "relaxed_in": "r²SCAN+rVV10", "starting_structure": "a calculated one from the Alexandria database"}, "values": {"infrared_active_lines": 3, "strongest_line_cm-1": 144, "its_intensity_km_per_mol": 213, "total_intensity_km_per_mol": 354, "highest_polar_longitudinal_frequency_cm-1": 183, "lines": [{"frequency_cm-1": 43, "symmetry": "A2g", "relative_intensity": null, "raman_active": false, "kinetic_energy": "Se 80%, Sr 20%", "motion": "turns Se₂ groups"}, {"frequency_cm-1": 73, "symmetry": "Eg", "relative_intensity": null, "raman_active": true, "kinetic_energy": "Sr 55%, Se 45%"}, {"frequency_cm-1": 99, "symmetry": "B1u", "relative_intensity": null, "raman_active": false, "kinetic_energy": "Se 100%", "motion": "shifts Se₂ groups"}, {"frequency_cm-1": 99, "symmetry": "Eu (⊥ c)", "relative_intensity": 9, "raman_active": false, "kinetic_energy": "Se 79%, Sr 21%", "motion": "shifts Se₂ groups"}, {"frequency_cm-1": 133, "symmetry": "A2u (∥ c)", "relative_intensity": 57, "raman_active": false, "kinetic_energy": "Sr 64%, Se 36%"}, {"frequency_cm-1": 144, "symmetry": "Eu (⊥ c)", "relative_intensity": 100, "raman_active": false, "kinetic_energy": "Se 56%, Sr 44%", "motion": "shifts Se₂ groups"}, {"frequency_cm-1": 149, "symmetry": "Eg", "relative_intensity": null, "raman_active": true, "kinetic_energy": "Se 55%, Sr 45%", "motion": "turns Se₂ groups"}, {"frequency_cm-1": 155, "symmetry": "A2g", "relative_intensity": null, "raman_active": false, "kinetic_energy": "Sr 80%, Se 20%"}, {"frequency_cm-1": 155, "symmetry": "B1g", "relative_intensity": null, "raman_active": true, "kinetic_energy": "Se 100%", "motion": "turns Se₂ groups"}, {"frequency_cm-1": 257, "symmetry": "A1g", "relative_intensity": null, "raman_active": true, "kinetic_energy": "Se 100%", "motion": "stretches Se–Se"}, {"frequency_cm-1": 269, "symmetry": "B2g", "relative_intensity": null, "raman_active": true, "kinetic_energy": "Se 100%", "motion": "stretches Se–Se"}]}, "ground_state": {"method": "r²SCAN+rVV10", "program": "dft", "energy_above_hull_meV_per_atom": 6, "magnetic_order": "none"}, "notes_on_the_results": {"notes": ["By symmetry, the optical modes are A1g + B1g + B2g + 2Eg, seen in Raman spectra alone; A2u + 2Eu, seen in infrared spectra alone; and 2A2g + B1u, seen in neither.", "The Born charges, as means over directions and each element's atoms, are 2.53 for Sr and −1.26 for Se. A line's dipole needn't follow from the mean Born charges, since their principal values run from −1.90 to −0.57 for Se.", "The remaining notes are on the crystal's structure and ground state.", "Learned potentials relaxed some other structures of this formula and put them higher, and DFT didn't calculate them, so one may still be lower.", "At its size, the gap in r²SCAN+rVV10 is typically 20 to 40% too narrow, by our tests, and can be under half the real one."]}, "run_times": {"this_property": ["r²SCAN+rVV10 finite-difference Γ-point phonons with their ground state (6 atoms, 5×5×5 k-mesh): 13 s on 16 vCPUs (AMD EPYC).", "r²SCAN DFPT permittivity and Born charges with their ground state (6 atoms, 5×5×5 k-mesh, further k-points of its own for the field's response): 46 s on 4 vCPUs (Intel Xeon).", "Together these used 6.5 vCPU-minutes."]}}